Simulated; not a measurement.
{"formula": "SrLa3Co8P8", "space_group": "P4/mmm", "property": "Bader charges", "method": {"name": "r²SCAN, with Bader's analysis of the density", "program": "our DFT code", "known_error": "In our tests on over 100 crystals, our DFT code's and VASP's mean charges of an element differed by 0.01 e in the median, and by about 0.3 e at most, in perchlorates, where our DFT code's match a calculation with all the electrons."}, "notes": ["A Bader charge is not an oxidation state: in a salt it's usually smaller, and in an alloy it also counts how the atoms share the space.", "Our own script averages the atoms' charges, and gives any maximum of the density on a bond between two like atoms of a non-metal or metalloid to those atoms.", "Electrons between the atoms, as in an electride, count as an atom's unless the density has a maximum there.", "The remaining notes are on the crystal's structure and ground state.", "r²SCAN puts the magnetic metals Cr, Fe and Co too low in energy beside many of their compounds, so one that has been made can seem unstable, most of all where that element is among its competing phases.", "r²SCAN can give a metal moments that are too large, or that the real one lacks, and can choose the wrong order."], "caution": "The crystal's structure or ground state is in some doubt; see the notes after the results.", "values": {"mean_charges_e": {"Sr": 1.42, "La": 1.55, "Co": 0.1, "P": -0.85}, "mean_basin_volumes_Å3": {"Sr": 17.9, "La": 20.9, "Co": 11.5, "P": 18.6}}, "structure": {"cell": {"a": 3.804, "c": 22.229}, "sites": [["Sr", "1a", 0, 0, 0], ["La", "1b", 0, 0, 0.5], ["La", "2h", 0.5, 0.5, 0.2532], ["Co", "4i", 0, 0.5, 0.1278], ["Co", "4i", 0, 0.5, 0.376], ["P", "2g", 0, 0, 0.1772], ["P", "2g", 0, 0, 0.3261], ["P", "2h", 0.5, 0.5, 0.0783], ["P", "2h", 0.5, 0.5, 0.4257]], "relaxed_in": "r²SCAN", "starting_structure": "a guess, made by putting other elements into another crystal's structure, and relaxing or resizing it with learned potentials"}, "ground_state": {"method": "r²SCAN", "program": "our DFT code", "energy_above_hull_meV_per_atom": 2, "magnetic_order": "ferromagnetic", "kind_of_order_is_decided_in_this_method": false}, "notes_on_the_results": {"notes": ["The remaining notes are on the crystal's structure and ground state.", "The magnetic order is undecided, since the lowest states are too close to rank with confidence."]}, "run_times": {"this_property": ["Our DFT code, r²SCAN single point with Bader charges (20 atoms, 392 k-points, spin-polarised): 1.7 min on 16 vCPUs (AMD EPYC)."]}}